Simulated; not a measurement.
{"formula": "CaIn2Se4", "space_group": "I422", "property": "spin–orbit splittings at the band edges", "method": {"name": "r²SCAN with spin–orbit coupling", "program": "dft", "known_error": "In our tests on 11 semiconductors with no atom heavier than tellurium, r²SCAN's split-off energies were typically 5% under the measured ones (in Carrier and Wei, arXiv:cond-mat/0403409), while its gaps are usually too narrow, and its spin splittings have had only one test against measurement (Sakano et al., arXiv:1205.3005)."}, "notes": ["The bands, and so the gap, were made self-consistent with spin–orbit coupling, with no atom moved.", "Coordinates of k are in the reciprocal axes of the conventional cell.", "The remaining notes are on the crystal's structure and ground state.", "The gap in r²SCAN+rVV10 is typically 20 to 30% too narrow, by our tests."], "values": {"r²SCAN_gap_without_the_coupling_eV": 2.05, "r²SCAN_gap_with_the_coupling_eV": 2.0, "valence_top_at": "near k = (0.19, 0.19, 0)", "conduction_bottom_at": "near k = (0, 0, 0.5)", "valence_spin_splitting_meV": 16, "conduction_spin_splitting_meV": 22}, "structure": {"cell": {"a": 7.582, "c": 6.651}, "sites": [["Ca", "2a", 0, 0, 0], ["In", "4c", 0, 0.5, 0], ["Se", "8j", 0.1866, 0.6866, 0.25]], "relaxed_in": "r²SCAN+rVV10", "starting_structure": "a calculated one from the Alexandria database"}, "ground_state": {"method": "r²SCAN+rVV10", "program": "dft", "energy_above_hull_meV_per_atom": 73, "magnetic_order": "none"}, "notes_on_the_results": {"notes": ["Without the coupling, neither edge is a threefold level that lies clear of the other bands, so no split-off energy is given.", "Spins at the valence edge: the band's two branches lie 16 meV apart. The edge is a valley away from the k-points at which time reversal makes them meet, so it has no linear coefficient. Of such points the band comes nearest to the edge at Γ, 136 meV lower, near which its branches part by 2αk, with α of 0.07 eV Å along [0 0 1] and under 0.05 across it.", "Spins at the conduction edge: the band's two branches lie 22 meV apart, with their spins along [0 0 1]. The edge is a valley away from the k-points at which time reversal makes them meet, so it has no linear coefficient.", "The remaining notes are on the crystal's structure and ground state.", "Another structure of this formula, one built by analogy with a form of CaAl₂Se₄, in space group Cccm, lies 49 meV per atom below the crystal."]}, "run_times": {"this_property": ["r²SCAN single point, 2 runs (7 atoms): 9 s (45 k-points) and 19 s (192 k-points) on 4 vCPUs (Intel Xeon).", "r²SCAN single point with band energies, 5 runs (7 atoms, 45 k-points): from 12 s (bands at 7 k-points) to 22 s (bands at 26 k-points) on 4 vCPUs (Intel Xeon), summing to 87 s.", "r²SCAN+SOC single point with band energies (7 atoms, 45 k-points, with a search for the band edges over many further k-points): 13 s on 16 vCPUs (AMD EPYC).", "Together these used 11 vCPU-minutes."]}}